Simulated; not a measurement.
{"material": "P-6m2 NbN(10-11) on Fm-3m PtSn₂(111)", "family": "joints between two conductors", "design": {"substrate": "PtSn2", "film": "NbN P-6m2", "fit": 1}, "method": "One abrupt interface between two stoichiometric slabs in vacuum, at 0 K, with the film strained to the substrate. Indices are on the axes of each space group's standard setting. Each crystal was relaxed beforehand in r²SCAN+rVV10 in VASP. The learned potential PET-MAD ranked its faces and endings, and with D3 chose the arrangement, and but for magnetic metals and some other magnets set the film's thinning and inner displacements and each slab's far face, which DFT holds as they are. r²SCAN+rVV10 in our DFT code (PAW, 480 eV, dipole correction) relaxed up to 6 Å on each side of the interface, and the same atoms of each slab alone, for up to three pairs of endings. The values are those of the pair with the highest work of separation less the cost of its two cuts, which is the potential's less what the bare slabs gain in DFT.", "check_against_measurements": {"summary": "The works were compared with published values for 30 pairs. The 6 pairs of solid elements, whose values rest on estimated surface energies, were 0.27 J/m² off (root mean square), but the 24 of a metal on a carbide, nitride or boride, mostly measured as liquid drops and then raised by 28% (the median by which the solid metals' calculated surface energies exceed their liquids' measured surface tensions), were 1.3 J/m² too high on average, and their differences hardly beat predicting none (1.15 against 1.26 J/m²). The work functions of 41 faces, nearly all of elements, were 0.31 eV off, and 0.11 eV too low on average. Works between other compounds, and the distance, are unchecked. About a fifth of the library was added after this comparison: most of its magnets, ordered alloys and semimetals, every crystal of over 24 atoms, and those with Pr, Nd or a noble gas.", "properties": {"work of separation": {"bar": "missed, with an error in a change of 1.18 J/m², against a bar of 0.45 and 1.44 for predicting no change", "least_change_taken_as_resolved": "1.45 J/m²"}, "contact potential": {"bar": "missed, with an error in a change of 0.41 eV, against a bar of 0.30 and 0.82 for predicting no change", "least_change_taken_as_resolved": "0.45 eV"}}}, "warnings": ["Nothing tests how far the two crystals would react in time, or whether this interface could be grown. Other faces, endings or oxygen contents can give very different values."], "substrate": {"formula": "PtSn2", "space_group": "Fm-3m", "lattice_lengths_A": [6.455, 6.455, 6.455], "face": "(111)", "cells_in_the_ending": 1, "outer_planes_before_relaxing": "Sn, Pt at 0.9 Å, Sn at 1.9 Å", "on_the_relaxed_bare_face": "each element's outermost atom lies at a depth of 0.0 Å for Sn and 1.1 Å for Pt", "bare_work_function_eV": 4.33}, "film": {"formula": "NbN", "space_group": "P-6m2", "lattice_lengths_A": [2.948, 2.948, 2.873], "face": "(10-11)", "cells_in_the_ending": 1, "outer_planes_before_relaxing": "Nb, N at 0.3 Å, Nb at 1.9 Å, N at 2.2 Å", "on_the_relaxed_bare_face": "each element's outermost atom lies at a depth of 0.0 Å for Nb and 0.3 Å for N", "note": "The lattice lengths are the unstrained crystal's, and the bare levels the strained film's.", "bare_work_function_eV": 3.4}, "fit": "6 cells of NbN(10-11) on 4 of PtSn₂(111), with [10-1-2] along [1-21], in 72.2 Å² and 132 atoms; the film is strained by +3.2% and +2.9% in the plane and −1.5% along its normal", "values": {"work_of_separation_J_per_m2": 2.63, "shortest_distance_across_A": 2.7, "contact_potential_eV": -0.94}, "standard_errors": {}, "definitions": {"work_of_separation_J_per_m2": "The energy to part the interface into two relaxed slabs, with the film still strained.", "shortest_distance_across_A": "The shortest distance between an atom of the substrate and one of the film.", "contact_potential_eV": "The film's work function less the substrate's, on the bare faces that join."}, "search": ["the learned potential PET-MAD, with D3's dispersion, relaxed 32 placings, and has a work of separation of 2.73 J/m² for this one", "PtSn₂ ends, before relaxing and in one cell of its face, in Sn, Pt at 0.9 Å, Sn at 1.9 Å", "NbN ends, before relaxing and in one cell of its face, in Nb, N at 0.3 Å, Nb at 1.9 Å, N at 2.2 Å"], "other_endings": [], "bonding": "shortest distance across 2.70 Å (N–Sn, the film's atom first); contacts within 1.17 times their covalent radii and 0.7 Å of both atoms' shortest: Nb–Sn 13.9 per nm² at 2.75–3.30 Å, Nb–Pt 8.3 per nm² at 2.91–3.14 Å", "structure": {"cell_A": [[0.0, 7.906, 0.0], [-9.129, 0.0, 0.0], [0.0, 0.0, 40.32]], "symbols": "Sn Pt Sn Sn Pt Sn Sn Pt Sn Sn Pt Sn Sn Pt Sn Sn Pt Sn Sn Pt Sn Sn Pt Sn Sn Pt Sn Sn Pt Sn Sn Pt Sn Sn Pt Sn Sn Pt Sn Sn Pt Sn Sn Pt Sn Sn Pt Sn N Nb N Nb N Nb N Nb N Nb N Nb N Nb N Nb N Nb N Nb N Nb N Nb N Nb N Nb N Nb N Nb N Nb N Nb N Nb N Nb N Nb N Nb N Nb N Nb N Nb N Nb N Nb N Nb N Nb N Nb N Nb N Nb N Nb N Nb N Nb N Nb N Nb N Nb N Nb N Nb N Nb N Nb", "substrate_atoms": 48, "positions_from_the_learned_potential_A": [[-4.57, 2.62, 6.85], [-4.56, 7.9, 7.95], [-2.28, 1.31, 8.73], [-4.56, 7.9, 10.66], [-2.28, 1.32, 11.58], [-4.56, 2.64, 12.51], [-2.28, 1.32, 14.37], [-4.59, 2.65, 15.26], [-4.58, 7.9, 16.14], [-4.6, 2.67, 17.99], [-4.53, 7.84, 18.87], [-2.39, 1.33, 19.85], [-6.85, 6.58, 6.85], [-6.85, 3.94, 7.95], [-4.56, 5.26, 8.73], [-6.85, 3.95, 10.66], [-4.56, 5.27, 11.58], [-6.85, 6.59, 12.51], [-4.56, 5.27, 14.37], [-6.87, 6.58, 15.31], [-6.88, 3.98, 16.31], [-6.88, 6.59, 18.16], [-6.93, 4.03, 19.24], [-4.46, 5.29, 19.85], [-0.0, 2.62, 6.85], [-9.13, 7.9, 7.95], [-6.84, 1.31, 8.73], [-0.0, 7.9, 10.66], [-6.85, 1.32, 11.58], [0.0, 2.64, 12.51], [-6.85, 1.32, 14.37], [-9.11, 2.62, 15.31], [-9.09, 0.03, 16.31], [-9.1, 2.64, 18.16], [-9.05, 0.07, 19.24], [-6.6, 1.44, 19.88], [-2.28, 6.58, 6.85], [-2.28, 3.94, 7.95], [-9.13, 5.26, 8.73], [-2.28, 3.95, 10.66], [0.0, 5.27, 11.58], [-2.28, 6.59, 12.51], [0.0, 5.27, 14.37], [-2.25, 6.6, 15.26], [-2.26, 3.94, 16.15], [-2.25, 6.62, 17.99], [-2.32, 3.89, 18.88], [-0.25, 5.4, 19.89], [-2.66, 0.99, 33.47], [-1.14, 2.41, 33.21], [-2.66, 3.03, 31.67], [-2.66, 0.78, 31.37], [-1.14, 1.29, 29.78], [-2.66, 2.96, 29.47], [-1.14, 3.49, 27.91], [-1.14, 1.22, 27.59], [-2.67, 1.74, 26.02], [-1.15, 3.42, 25.71], [-1.15, 7.88, 24.15], [-2.67, 1.69, 23.78], [-1.11, 2.19, 22.34], [-8.7, 3.81, 22.0], [-4.18, 4.94, 33.47], [-2.66, 6.36, 33.21], [-4.18, 6.98, 31.67], [-4.18, 4.73, 31.37], [-2.66, 5.24, 29.78], [-4.18, 6.92, 29.47], [-2.66, 7.44, 27.91], [-2.66, 5.17, 27.59], [-4.18, 5.69, 26.02], [-2.67, 7.38, 25.7], [-2.66, 3.94, 24.12], [-4.18, 5.64, 23.78], [-2.65, 6.15, 22.31], [-1.14, 7.83, 21.96], [-5.71, 0.99, 33.47], [-4.18, 2.41, 33.21], [-5.71, 3.03, 31.67], [-5.71, 0.78, 31.37], [-4.19, 1.29, 29.78], [-5.71, 2.96, 29.47], [-4.19, 3.49, 27.91], [-4.19, 1.22, 27.59], [-5.7, 1.73, 26.03], [-4.18, 3.43, 25.7], [-4.19, 7.9, 24.12], [-5.7, 1.66, 23.8], [-4.2, 2.19, 22.31], [-2.66, 3.93, 21.89], [-7.23, 4.94, 33.47], [-5.7, 6.36, 33.21], [-7.23, 6.98, 31.67], [-7.23, 4.73, 31.37], [-5.71, 5.24, 29.78], [-7.23, 6.92, 29.47], [-5.71, 7.44, 27.91], [-5.71, 5.17, 27.59], [-7.22, 5.68, 26.04], [-5.7, 7.37, 25.71], [-5.7, 3.93, 24.15], [-7.22, 5.61, 23.83], [-5.74, 6.14, 22.34], [-4.19, 7.88, 21.89], [-8.75, 0.99, 33.47], [-7.22, 2.41, 33.21], [-8.75, 3.03, 31.67], [-8.75, 0.78, 31.37], [-7.23, 1.29, 29.78], [-8.75, 2.96, 29.47], [-7.23, 3.49, 27.91], [-7.23, 1.22, 27.59], [-8.75, 1.73, 26.04], [-7.22, 3.41, 25.72], [-7.23, 7.88, 24.16], [-8.76, 1.65, 23.83], [-7.25, 2.15, 22.39], [-5.71, 3.88, 21.96], [-1.14, 4.94, 33.47], [-8.74, 6.36, 33.21], [-1.14, 6.98, 31.67], [-1.14, 4.73, 31.37], [-8.75, 5.24, 29.78], [-1.14, 6.92, 29.47], [-8.75, 7.44, 27.91], [-8.75, 5.17, 27.59], [-1.15, 5.69, 26.03], [-8.76, 7.37, 25.72], [-8.75, 3.92, 24.16], [-1.15, 5.62, 23.8], [-8.72, 6.1, 22.39], [-7.28, 7.77, 22.01]], "relaxed_positions_A": [[-4.57, 2.62, 6.85], [-4.56, 7.9, 7.95], [-2.28, 1.31, 8.73], [-4.56, 7.9, 10.66], [-2.28, 1.32, 11.58], [-4.56, 2.64, 12.51], [-2.28, 1.32, 14.37], [-4.59, 2.63, 15.25], [-4.6, 7.88, 16.15], [-4.61, 2.66, 17.99], [-4.48, 7.86, 18.86], [-2.35, 1.38, 19.89], [-6.85, 6.58, 6.85], [-6.85, 3.94, 7.95], [-4.56, 5.26, 8.73], [-6.85, 3.95, 10.66], [-4.56, 5.27, 11.58], [-6.85, 6.59, 12.51], [-4.56, 5.27, 14.37], [-6.88, 6.57, 15.3], [-6.9, 3.99, 16.36], [-6.88, 6.6, 18.21], [-7.02, 4.1, 19.42], [-4.5, 5.34, 19.89], [-0.0, 2.62, 6.85], [-9.13, 7.9, 7.95], [-6.84, 1.31, 8.73], [-0.0, 7.9, 10.66], [-6.85, 1.32, 11.58], [0.0, 2.64, 12.51], [-6.85, 1.32, 14.37], [-9.1, 2.62, 15.3], [-9.08, 0.03, 16.36], [-9.09, 2.65, 18.21], [-8.96, 0.14, 19.42], [-6.55, 1.48, 19.93], [-2.28, 6.58, 6.85], [-2.28, 3.94, 7.95], [-9.13, 5.26, 8.73], [-2.28, 3.95, 10.66], [0.0, 5.27, 11.58], [-2.28, 6.59, 12.51], [0.0, 5.27, 14.37], [-2.25, 6.58, 15.25], [-2.25, 3.93, 16.15], [-2.24, 6.61, 17.99], [-2.37, 3.91, 18.86], [-0.3, 5.44, 19.93], [-2.66, 1.01, 33.49], [-1.14, 2.43, 33.23], [-2.66, 3.05, 31.69], [-2.66, 0.8, 31.39], [-1.14, 1.31, 29.8], [-2.66, 2.98, 29.49], [-1.14, 3.51, 27.93], [-1.14, 1.24, 27.61], [-2.67, 1.77, 26.04], [-1.15, 3.45, 25.74], [-1.14, 7.9, 24.17], [-2.68, 1.72, 23.82], [-1.12, 2.22, 22.4], [-8.71, 3.85, 22.05], [-4.18, 4.96, 33.49], [-2.66, 6.39, 33.23], [-4.18, 7.01, 31.69], [-4.18, 4.75, 31.39], [-2.66, 5.26, 29.8], [-4.18, 6.94, 29.49], [-2.66, 7.46, 27.93], [-2.66, 5.19, 27.61], [-4.18, 5.72, 26.04], [-2.67, 7.41, 25.73], [-2.66, 3.97, 24.14], [-4.17, 5.68, 23.82], [-2.64, 6.19, 22.35], [-1.14, 7.86, 22.01], [-5.71, 1.01, 33.49], [-4.18, 2.43, 33.23], [-5.71, 3.05, 31.69], [-5.71, 0.8, 31.39], [-4.19, 1.31, 29.8], [-5.71, 2.98, 29.49], [-4.19, 3.51, 27.93], [-4.19, 1.24, 27.61], [-5.7, 1.76, 26.05], [-4.18, 3.46, 25.73], [-4.18, 7.92, 24.14], [-5.71, 1.69, 23.85], [-4.21, 2.24, 22.35], [-2.64, 3.97, 21.92], [-7.23, 4.96, 33.49], [-5.7, 6.39, 33.23], [-7.23, 7.01, 31.69], [-7.23, 4.75, 31.39], [-5.71, 5.26, 29.8], [-7.23, 6.94, 29.49], [-5.71, 7.46, 27.93], [-5.71, 5.19, 27.61], [-7.23, 5.71, 26.07], [-5.7, 7.4, 25.74], [-5.71, 3.95, 24.17], [-7.22, 5.64, 23.88], [-5.72, 6.17, 22.4], [-4.21, 7.92, 21.92], [-8.75, 1.01, 33.49], [-7.22, 2.43, 33.23], [-8.75, 3.05, 31.69], [-8.75, 0.8, 31.39], [-7.23, 1.31, 29.8], [-8.75, 2.98, 29.49], [-7.23, 3.51, 27.93], [-7.23, 1.24, 27.61], [-8.75, 1.75, 26.07], [-7.22, 3.44, 25.75], [-7.23, 7.9, 24.19], [-8.76, 1.69, 23.88], [-7.25, 2.14, 22.45], [-5.71, 3.9, 22.01], [-1.14, 4.96, 33.49], [-8.74, 6.39, 33.23], [-1.14, 7.01, 31.69], [-1.14, 4.75, 31.39], [-8.75, 5.26, 29.8], [-1.14, 6.94, 29.49], [-8.75, 7.46, 27.93], [-8.75, 5.19, 27.61], [-1.15, 5.71, 26.05], [-8.75, 7.39, 25.75], [-8.74, 3.94, 24.19], [-1.14, 5.65, 23.85], [-8.72, 6.09, 22.45], [-7.27, 7.81, 22.05]], "largest_force_eV_per_A": 0.044}, "run_times": ["structure search with the learned potential PET-MAD and D3 (132 atoms): 181 s on 16 vCPUs (Intel Xeon).", "r²SCAN+rVV10 relaxation of a slab in our DFT code, 3 runs (48 to 132 atoms): 62 to 346 s each on 16 vCPUs (Intel Xeon).", "r²SCAN+rVV10 single point of a slab in our DFT code, 3 runs (48 to 132 atoms): 47 to 472 s each on 16 vCPUs (Intel Xeon)."]}